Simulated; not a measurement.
{"formula": "BaNd2Ti3O10", "space_group": "P2_1/m", "property": "relaxed structure and ground state", "method": {"name": "HSEsol", "program": "our DFT code", "in_general": "The crystal is relaxed with density functional theory in our DFT code, a plane-wave PAW code, using HSEsol, a hybrid of PBEsol with a quarter of exact exchange at short range, with spin. DFT starts from a learned potential's guess (PET-MAD or PET-OMat) where that lies near the starting structure, and from the starting structure too where the guess goes far. A few collinear magnetic orders are tried wherever a moment survives, and the relaxation keeps the starting symmetry unless such an order lowers it. All this is at 0 K, for perfectly ordered crystals, without zero-point energy, spin–orbit coupling, a Hubbard U or long-range dispersion forces. Here r²SCAN relaxes each crystal first and searches its magnetic orders. HSEsol then relaxes it again on a coarser k-mesh, and its energy is corrected to the usual mesh by the change that r²SCAN shows between the two. In HSE06, where we tested it, that leaves an error of about 2 meV per atom in an insulator, and up to 20 in a metal. Where both functionals give a crystal no moments and a gap of over 0.15 eV, and r²SCAN shows that the coarser mesh displaces its structure, that is corrected in the same way.", "caveats": ["Holding 4f in the core can leave false steps in formation energy against La and Lu, which keep it in the valence. We haven't measured them in HSEsol. A frozen 4f shell overstates the lanthanides' contraction. In our r²SCAN tests against measured cells, insulators' volumes were typically 2% too large with Pr or Nd and 1 to 2% too small with Dy to Tm, against 0.5% too large with Y, La or Lu.", "HSEsol keeps HSE06's screening length, which HSE06's authors chose partly by its agreement with 13 solids' measured band gaps, and this crystal may have been among them.", "Our PAW files hold the 4f electrons of Nd in the core, as those of a trivalent ion, so its 4f moments and levels are left out unless a method treats that shell by name."]}, "notes": ["Nd is calculated as trivalent, with its 4f electrons held in the core, so their moment and levels are left out. Its PAW file is pslibrary's, regenerated by Quantum ESPRESSO 7.5's atomic code with an added f projector that was set by agreement with VASP.", "Holding 4f in the core can leave false steps in formation energy against La and Lu, which keep it in the valence. We haven't measured them in HSEsol. A frozen 4f shell overstates the lanthanides' contraction. In our r²SCAN tests against measured cells, insulators' volumes were typically 2% too large with Pr or Nd and 1 to 2% too small with Dy to Tm, against 0.5% too large with Y, La or Lu."], "structure": {"cell": {"a": 7.621, "b": 7.536, "c": 14.301, "beta": 97.54}, "sites": [["Ba", "2e", 0.1354, 0.25, 0.5195], ["Ba", "2e", 0.6315, 0.25, 0.5452], ["Nd", "2e", 0.2247, 0.25, 0.8496], ["Nd", "2e", 0.2893, 0.25, 0.1493], ["Nd", "2e", 0.7063, 0.25, 0.8469], ["Nd", "2e", 0.7992, 0.25, 0.1484], ["Ti", "2a", 0, 0, 0], ["Ti", "2b", 0.5, 0, 0], ["Ti", "4f", 0.0712, 0.5007, 0.2905], ["Ti", "4f", 0.4236, 0.5034, 0.7069], ["O", "2e", 0.0796, 0.25, 0.2823], ["O", "2e", 0.4188, 0.25, 0.7245], ["O", "2e", 0.5609, 0.25, 0.2525], ["O", "2e", 0.5585, 0.25, 1.0205], ["O", "2e", 0.9345, 0.25, 0.9811], ["O", "2e", 0.9447, 0.25, 0.7533], ["O", "4f", 0.0429, 0.0413, 0.1316], ["O", "4f", 0.0924, 0.5388, 0.4115], ["O", "4f", 0.1855, 0.5061, 0.7445], ["O", "4f", 0.248, 0.0589, 0.9932], ["O", "4f", 0.3181, 0.5106, 0.2679], ["O", "4f", 0.3878, 0, 0.5848], ["O", "4f", 0.4818, 0.4677, 0.8684]], "relaxed_in": "HSEsol", "starting_structure": "a calculated one from the Materials Project", "before_relaxation": {"space_group": "P2_1/m", "cell": {"a": 7.785, "b": 7.676, "c": 14.544, "beta": 97.55}, "sites": [["Ba", "2e", 0.1287, 0.25, 0.5058], ["Ba", "2e", 0.6348, 0.25, 0.5336], ["Nd", "2e", 0.215, 0.25, 0.8518], ["Nd", "2e", 0.2931, 0.25, 0.1675], ["Nd", "2e", 0.7051, 0.25, 0.844], ["Nd", "2e", 0.7847, 0.25, 0.1351], ["Ti", "2a", 0, 0, 0], ["Ti", "2b", 0.5, 0, 0], ["Ti", "4f", 0.0672, 0.5019, 0.2904], ["Ti", "4f", 0.4213, 0.5004, 0.7055], ["O", "2e", 0.0934, 0.25, 0.2939], ["O", "2e", 0.4216, 0.25, 0.7476], ["O", "2e", 0.5551, 0.25, 0.286], ["O", "2e", 0.5552, 0.25, 0.9846], ["O", "2e", 0.9364, 0.25, 0.9782], ["O", "2e", 0.9505, 0.25, 0.7567], ["O", "4f", 0.0526, 0.048, 0.1316], ["O", "4f", 0.0849, 0.5487, 0.4103], ["O", "4f", 0.1874, 0.5154, 0.7486], ["O", "4f", 0.2447, 0.0459, 0.98], ["O", "4f", 0.3189, 0.5212, 0.2726], ["O", "4f", 0.382, 0.0331, 0.5838], ["O", "4f", 0.4913, 0.5337, 0.8681]]}}, "values": {"volume_Å3_per_atom": 12.72, "density_g_per_cm3": 5.95, "formation_energy_eV_per_atom": -3.483, "band_gap_eV": 4.02, "magnetic_order_without_4f_moments": "none"}, "notes_on_the_results": {"notes": ["Relaxed BaNd₂Ti₃O₁₀: space group P2_1/m, 64 atoms in the primitive cell, 12.72 Å³ per atom, 5.95 g/cm³", "Neighbours: Ba1 has 8 O (6 at 2.64 to 2.77 and 2 at 3.36 to 3.41 Å) [3 more O at 3.73 to 3.82 Å]. Ba2 has 9 O (6 at 2.64 to 2.76 and 3 at 3.21 Å) [1 more O at 3.56 Å]. Nd1 has 11 O (8 at 2.38 to 2.54 and 3 at 3.03 to 3.09 Å) [1 more O at 3.29 Å]. Nd2 has 11 O at 2.38 to 2.93 Å [1 more O at 3.38 Å]. Nd3 has 10 O at 2.39 to 2.90 Å [2 more O at 3.25 Å]. Nd4 has 12 O at 2.39 to 3.08 Å [distorted NdO₁₂ cuboctahedron]. Ti1 and Ti2 have 6 O at 1.88 to 1.96 Å [TiO₆ octahedron]. Ti3 and Ti4 have 6 O (5 at 1.73 to 1.98 and 1 at 2.28 to 2.31 Å) [TiO₆ octahedron, uneven bonds, angles 76 to 108°]. O1 and O11 have 2 Ti at 1.89 to 1.96 Å (159 to 171° apart), 2 Nd at 2.43 to 2.68 Å and 1 Ba at 3.21 to 3.36 Å. O2, O3, O6 and O9 have 2 Ti at 1.93 to 1.98 Å (143 to 165° apart) and 2 Nd at 2.38 to 2.62 Å. O4 has 2 Ti at 1.95 Å (150° apart) and 3 Nd (1 at 2.41, 1 at 2.86 and 1 at 2.93 Å). O5 has 2 Ti at 1.96 Å (148° apart) and 3 Nd (1 at 2.41, 1 at 2.73 and 1 at 3.09 Å). O7 has 2 Ti at 1.89 and 2.28 Å and 4 Nd (2 at 2.44 to 2.47 and 2 at 2.90 to 3.03 Å). O8 and O12 have 1 Ti at 1.73 to 1.74 Å and 3 Ba at 2.64 to 2.77 Å. O10 has 2 Ti at 1.96 Å (153° apart) and 3 Nd (1 at 2.50, 1 at 2.64 and 1 at 3.08 Å). O13 has 2 Ti at 1.88 and 2.31 Å and 4 Nd at 2.42 to 3.01 Å. The shortest Nd–Ti distance is 3.30 Å, Ba–Ti 3.53 Å, Nd–Nd 3.68 Å, Ti–Ti 3.72 Å and Ba–Ba 3.75 Å.", "DFT ends in this structure from a learned potential's guess, which lay near the starting structure.", "Formation energy: −3.483 eV per atom, from bcc Ba (space group Im-3m), double hcp Nd (space group P6_3/mmc), ω-Ti (space group P6/mmm, ferrimagnetic in the lowest state that our search found in HSEsol, unlike the real metal; HSEsol puts this form 27 meV per atom lower than hcp Ti) and O₂ molecules.", "Magnetism: no moments. Nd's 4f moment is left out, since its 4f electrons are held in the core.", "r²SCAN had relaxed the crystal to 13.15 Å³ per atom.", "Band gap (HSEsol): 4.02 eV. Whether it is direct is left open, since the calculated cell is nearly 2 copies of a smaller one, whose bands it folds together. On this structure r²SCAN's gap is 2.93 eV."]}, "run_times": {"this_calculation": ["The learned potential PET-OMat, first guess at the structure, which DFT may not use (64 atoms): 10 s on 4 vCPUs (Intel Xeon).", "Our DFT code, r²SCAN single point, 3 runs (64 atoms): from 28 s (12 k-points, spin-polarised) to 68 s (48 k-points) on 16 vCPUs (Intel Xeon), summing to 2.2 min.", "Our DFT code, r²SCAN single point (64 atoms, 8 k-points): 36 s on 4 vCPUs (Intel Xeon).", "Our DFT code, r²SCAN relaxation (64 atoms, 12 k-points, 9 steps): 54 s on 16 vCPUs (AMD EPYC).", "Our DFT code, HSEsol relaxation (64 atoms, 8 k-points, 12 steps): 31 min on 32 vCPUs (AMD EPYC).", "Our DFT code, r²SCAN single point with band energies, 2 runs (64 atoms, 12 k-points): 46 s (bands at 59 k-points) and 58 s (bands at 11 k-points) on 16 vCPUs.", "Our DFT code, HSEsol single point (64 atoms, 12 k-points): 8.3 min on 32 vCPUs (Intel Xeon).", "Together these used 22 vCPU-hours."]}}